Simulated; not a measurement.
{"formula": "CaIr2O6", "space_group": "P-31m", "property": "surface energy and band edges", "of": {"face": "(1 0 -1 2)", "termination": "O, with half a plane of Ca at 0.14 Å and O at 0.60 Å beneath it as cut"}, "method": {"name": "r²SCAN on a slab", "program": "dft"}, "notes": ["The cut isn't flat, but goes round some atoms.", "The cut breaks 9.3 Ca–O (2.36 to 2.38 Å) and 3.7 Ir–O (1.99 Å) bonds per nm², for the two new faces together.", "The slab is bare and stoichiometric. A learned potential (PET-OMat) chose its cut and starting positions, from which r²SCAN relaxed it.", "The values leave out spin–orbit coupling.", "The remaining notes are on the crystal's structure and ground state.", "The ground state's two gaps alone don't show whether spin–orbit coupling has inverted the bands.", "With spin–orbit coupling a gap in r²SCAN is usually too narrow, unless the bands are inverted, so it needn't be nearer the real one than the gap without.", "The magnetic orders were compared without spin–orbit coupling, which is strong on Ir, and can change which is lowest.", "r²SCAN can choose the wrong magnetic order, or give one to a crystal that really has none."], "caution": "Some of these results are doubtful; see the notes after them.", "values": {"surface_energy_J_per_m2": null, "ionisation_energy_eV": null, "electron_affinity_eV": null}, "structure": {"cell": {"a": 5.214, "c": 4.92}, "sites": [["Ca", "1a", 0, 0, 0], ["Ir", "2d", "1/3", "2/3", 0.5], ["O", "6k", 0.3651, 0, 0.2882]], "relaxed_in": "r²SCAN", "starting_structure": "a calculated one, made by putting other elements into a structure from the Materials Project or the Crystallography Open Database and relaxing it with the learned potential PET-OMat", "slab": {"atoms": 90, "thickness_A": 10.8, "surface_cell": {"a": 10.22, "b": 10.5, "gamma": 91.2}}}, "ground_state": {"method": "r²SCAN", "program": "dft", "energy_above_hull_meV_per_atom": 15, "magnetic_order": "antiferromagnetic", "kind_of_order_is_decided_in_this_method": false}, "notes_on_the_results": {"notes": ["More than 3.5 Å below the face, neighbouring atoms move 0.5 Å against each other as the slab relaxes, so it may no longer be a piece of this crystal. So its figures are unreliable, and none is given as a value.", "The remaining notes are on the crystal's structure and ground state.", "Another structure of this formula, one built by analogy with a form of CaTa₂O₆, in space group Pnma, lies 11 meV per atom below the crystal.", "The magnetic order is undecided, since the states that were compared may fill their orbitals differently.", "In its magnetic order, a distortion strains the crystal by up to 1.4% and shifts atoms by up to 0.02 Å, which is averaged out in the structure that is given.", "Without a U, the gap in r²SCAN of a compound with moments on an open d shell can be several times too narrow.", "By the formula's charges, its Ir has four 5d electrons, and in an octahedron spin–orbit coupling usually leaves such an ion with no moment (J = 0). So the real crystal may well have no moments on Ir, and no order of them. In our tests K₂OsBr₆ and Ba₂YIrO₆ kept their moments even with the coupling, though both are really non-magnetic (Warzanowski et al., doi:10.1103/PhysRevB.108.125120, 2023; and Hammerath et al., arXiv:1707.06027, 2017)."], "on_the_method": {"known_error": "None applies, since it gives no value."}}, "run_times": {"this_property": ["The learned potential PET-OMat, first guess at the structure, which DFT may not use (18 atoms): 11 s on 4 vCPUs (AMD EPYC).", "The learned potential PET-OMat, screening and relaxations of candidate slabs, 4 runs: from 87 s (at most 96 atoms, 1 face) to 4.7 min (at most 200 atoms, 4 faces) on 16 vCPUs (AMD EPYC), summing to 13 min.", "r²SCAN single point, 15 runs (spin-polarised): from 13 s (18 atoms, 168 k-points) to 6.9 min (90 atoms, 24 k-points, cell with vacuum) on 16 vCPUs, summing to 31 min.", "r²SCAN single point (90 atoms, 66 k-points, spin-polarised, cell with vacuum): 4.7 min on 32 vCPUs (AMD EPYC).", "r²SCAN relaxation in a fixed cell, 8 runs (spin-polarised, cell with vacuum): from 97 s (54 atoms, 15 k-points, 8 steps) to 6.4 min (90 atoms, 28 k-points, 5 steps) on 16 vCPUs, summing to 28 min.", "HSE06 single point with band energies (18 atoms, 36 k-points, bands at 7 k-points, spin-polarised): 50 s on 16 vCPUs (AMD EPYC).", "r²SCAN single point with band energies (18 atoms, 36 k-points, bands at 1 k-point, spin-polarised): 16 s on 4 vCPUs (Intel Xeon).", "r²SCAN single point with band energies, 3 runs (spin-polarised): from 9 s (18 atoms, 90 k-points, bands at 1 k-point) to 4.3 min (90 atoms, 24 k-points, bands at 18 k-points, cell with vacuum) on 16 vCPUs (AMD EPYC), summing to 7.8 min.", "HSE06 single point, unfinished, 2 runs (54 atoms, spin-polarised, cell with vacuum): 5.0 h (8 k-points) and 6.7 h (12 k-points) on 16 vCPUs (AMD EPYC).", "HSE06 single point (36 atoms, 12 k-points, spin-polarised, cell with vacuum): 35 min on 16 vCPUs (AMD EPYC).", "Together these used 220 vCPU-hours.", "These runs were for 4 cuts of its faces together."]}}